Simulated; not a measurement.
{"formula": "CaRhGa4", "space_group": "Cmcm", "property": "relaxed structure and formation energy", "method": {"name": "r²SCAN", "program": "dft", "known_error": "On alloys and other crystals with few anions or none in our tests, it missed measured formation enthalpies by 0.05 eV per atom and volumes by 1.5% on average. Its competing phases and elements may have used any of our builds. Put on one zero, their energies agreed within 0.13 meV per atom in nine of ten, but about one magnetic run in fifty ended in another state."}, "notes": ["A learned potential took the relaxation's first steps, and DFT finished it. No distortion of lower symmetry was looked for, except any that an order of spins or orbitals brings, so the crystal may be unstable against one.", "The hull is built from a list of measured and predicted phases of these elements, in the same method. Most of those were relaxed by a learned potential and then loosely by DFT, which in a few left the potential's cell as it was.", "In our tests the cohesive energies of 22 transition metals missed by 0.4 eV per atom on average, and a compound carries its elements' errors in proportion.", "The states at the Fermi level are averaged over about 0.1 eV.", "A label such as Ga1 counts that element's sites, in the structure's order.", "The formation energy is relative to fcc Ca, fcc Rh and α-Ga."], "structure": {"cell": {"a": 4.18, "b": 15.68, "c": 6.621}, "sites": [["Ca", "4c", 0, 0.377, 0.25], ["Rh", "4c", 0, 0.7224, 0.25], ["Ga", "4a", 0, 0, 0], ["Ga", "4c", 0, 0.5663, 0.25], ["Ga", "8f", 0, 0.181, 0.0507]], "relaxed_in": "r²SCAN", "before_relaxation": {"source": "a calculated one from the Alexandria database", "space_group": "Cmcm", "cell": {"a": 4.237, "b": 15.835, "c": 6.657}, "sites": [["Ca", "4c", 0, 0.3762, 0.25], ["Rh", "4c", 0, 0.7218, 0.25], ["Ga", "4a", 0, 0, 0], ["Ga", "4c", 0, 0.5654, 0.25], ["Ga", "8f", 0, 0.1798, 0.0495]]}}, "values": {"formation_energy_eV_per_atom": -0.543, "energy_above_hull_meV_per_atom": 73, "cohesive_energy_eV_per_atom": 3.69, "band_gap_eV": 0.0, "states_at_fermi_level_per_eV_per_atom": 0.37, "unenhanced_sommerfeld_coefficient_mJ_per_K2_per_mol_of_atoms": 0.87, "density_g_per_cm3": 6.46, "volume_Å3_per_atom": 18.08, "magnetic_order": "none", "dimensions_of_bonding": 3, "is_polar": false, "nearest_neighbours_Å": {"Rh–Ga": 2.45, "Ga–Ga": 2.64, "Ca–Ga": 2.97}, "neighbours": {"Ca": "13 Ga at 2.97 to 3.43 Å and 2 Rh at 3.20 Å", "Rh": "7 Ga (1 at 2.45, 2 at 2.50 and 4 at 2.56 Å) and 2 Ca at 3.20 Å", "Ga1": "8 Ga (6 at 2.86 and 2 at 3.31 Å) and 4 Ca at 3.29 Å [distorted cuboctahedron]", "Ga2": "1 Rh at 2.45 Å, 8 Ga (4 at 2.86 and 4 at 3.06 Å) and 3 Ca (1 at 2.97 and 2 at 3.43 Å)", "Ga3": "3 Rh (1 at 2.50 and 2 at 2.56 Å), 6 Ga at 2.64 to 3.08 Å and 3 Ca (2 at 3.03 and 1 at 3.34 Å)"}, "lowest_mixture_of_other_formulas": [{"formula": "Ca2Rh3Ga9", "space_group": "C2/c", "share_of_atoms": 0.778, "formation_energy_eV_per_atom": -0.653, "structure_is_from": "Alexandria"}, {"formula": "CaGa4", "space_group": "I4/mmm", "share_of_atoms": 0.139, "formation_energy_eV_per_atom": -0.422, "structure_is_from": "the Materials Project"}, {"formula": "CaGa2", "space_group": "P6_3/mmc", "share_of_atoms": 0.083, "formation_energy_eV_per_atom": -0.601, "structure_is_from": "the Materials Project"}], "energy_above_that_mixture_meV_per_atom": 73}, "notes_on_the_results": {"notes": ["Another structure of this formula, one built by analogy with a form of CaRhIn₄, in space group Pmma, lies 35 meV per atom below the crystal. That structure has a formation energy of −0.579 eV per atom and 18.1 Å³ per atom, and is listed with 12 atoms in its primitive cell. On its own mesh of k-points, that structure's gap is zero in r²SCAN.", "No lower state came from starting with parallel or opposed spins."]}, "run_times": {"relaxation_and_ground_state": ["The learned potential PET-MAD, first guess at the structure, which DFT may not use (12 atoms): 18 s on 4 vCPUs (AMD EPYC).", "r²SCAN single point, 8 runs (12 atoms): from 19 s (162 k-points, light settings) to 69 s (162 k-points, spin-polarised, light settings) on 4 vCPUs (Intel Xeon), summing to 4.4 min.", "r²SCAN single point, 4 runs (24 atoms, spin-polarised, light settings): from 11 s (100 k-points) to 48 s (96 k-points) on 16 vCPUs, summing to 2.0 min.", "r²SCAN relaxation (12 atoms, 162 k-points, 6 steps): 10 s on 16 vCPUs (AMD EPYC).", "r²SCAN single point with band energies (12 atoms, 240 k-points, bands at 217 k-points): 11 s on 16 vCPUs (AMD EPYC).", "Together these used 56 vCPU-minutes."]}}